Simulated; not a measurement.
{"formula": "SrV(AsO4)2", "space_group": "C2/m", "property": "band gap", "method": {"name": "HSE06, without phonons or spin–orbit coupling", "program": "dft", "known_error": "In our tests on seven magnetic oxides of Ti or V, HSE06's gap was 0.9 to 2.2 eV wider than the measured one."}, "notes": ["Whether the gap is direct is judged in the zone of the magnetic cell, which is twice as large as the crystal's primitive cell and folds its bands.", "Excitations within a partly filled d shell can absorb light far below this gap.", "The remaining notes are on the crystal's structure and ground state.", "r²SCAN+U can choose the wrong magnetic order, or give one to a crystal that really has none.", "A U can give moments to a compound with one d electron that really has none, as it does the metal SrVO₃, and VO₂, whose ions really pair."], "structure": {"cell": {"a": 8.063, "b": 5.452, "c": 7.413, "beta": 94.12}, "sites": [["Sr", "2a", 0, 0, 0], ["V", "2c", 0, 0, 0.5], ["As", "4i", 0.3719, 0, 0.713], ["O", "4i", 0.2291, 0, 0.5327], ["O", "4i", 0.3031, 0, 0.9177], ["O", "8j", -0.0104, 0.2435, 0.6944]], "relaxed_in": "r²SCAN+U (U = 1 eV on V)", "starting_structure": "a calculated one from the Open Quantum Materials Database"}, "values": {"band_gap_eV": 3.12, "gap_type": "indirect", "least_direct_gap_eV": 3.27, "sizes_of_the_largest_moments_within_atomic_spheres_μB": {"V": 0.79}}, "ground_state": {"method": "r²SCAN+U", "program": "dft", "energy_above_hull_meV_per_atom": 30, "band_gap_eV": 1.51, "magnetic_order": "antiferromagnetic"}, "run_times": {"this_property": ["HSE06 single point with band energies (24 atoms, 45 k-points, bands at 7 k-points, spin-polarised): 1.8 min on 16 vCPUs (AMD EPYC)."]}}